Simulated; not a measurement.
{"formula": "Tl2U2Se5", "space_group": "Cmce", "property": "band gap", "method": {"name": "HSE06, without phonons or spin–orbit coupling", "program": "dft", "known_error": "We have no test on such magnets, and in our tests on four magnetic dioxides of actinides HSE06 missed the measured gap by 0.3 eV on average."}, "notes": ["The least direct gap is taken within one spin.", "Spin–orbit coupling, which is left out, may narrow this gap.", "In our tests on 202 insulators with thallium, it took 0.15 eV off the gap in the median, and up to 1.0.", "HSE06 with spin–orbit coupling isn't set up here for magnets.", "Coordinates of k are in the reciprocal axes of the conventional cell.", "The remaining notes are on the crystal's structure and ground state.", "A partly filled 5f shell has several states in r²SCAN, and a calculation can end in one that is up to 0.1 eV per atom above the lowest, with another gap and another ranking of the magnetic orders.", "The ground state's moments on uranium are the spins alone, without the orbital moments that spin–orbit coupling brings. The real moments on uranium, and their order, may be quite different, or they may vanish.", "r²SCAN puts the filled 5f levels of uranium too high and the empty ones too low, so the real gap may be much wider than r²SCAN's.", "r²SCAN+rVV10 can choose the wrong magnetic order, or give one to a crystal that really has none."], "caution": "The crystal's structure or ground state is in some doubt; see the notes after the results.", "values": {"band_gap_eV": 1.05, "gap_type": "between opposite spins", "valence_top_at": "zone-boundary point k = (1, 0, 0)", "conduction_bottom_at": "Γ", "least_direct_gap_eV": 1.25, "least_direct_gap_at": "zone-boundary point k = (1, 0, 0)", "band_gap_with_spin_orbit_eV": null}, "structure": {"cell": {"a": 15.915, "b": 7.923, "c": 7.924}, "sites": [["Tl", "8d", 0.2023, 0, 0], ["U", "8f", 0, 0.1598, 0.3401], ["Se", "4a", 0, 0, 0], ["Se", "16g", 0.1143, 0.1464, 0.646]], "relaxed_in": "r²SCAN+rVV10", "starting_structure": "a calculated one from the Open Quantum Materials Database"}, "ground_state": {"method": "r²SCAN+rVV10", "program": "dft", "energy_above_hull_meV_per_atom": 9, "band_gap_eV": 0.46, "magnetic_order": "ferromagnetic", "kind_of_order_is_decided_in_this_method": false}, "notes_on_the_results": {"notes": ["The valence top is in the minority spin, and the conduction bottom in the other.", "The remaining notes are on the crystal's structure and ground state.", "The magnetic order is undecided, since the states that were compared may fill their orbitals differently."]}, "run_times": {"this_property": ["HSE06 single point with band energies, 2 runs (18 atoms, 3×3×3 k-mesh, bands at 5 k-points, spin-polarised): 11 to 24 min each on 32 vCPUs (Intel Xeon).", "PBEsol+U single point, 2 runs (18 atoms, 6 k-points, spin-polarised): 31 s to 5.5 min each on 4 vCPUs (Intel Xeon).", "PBEsol+U search for the lowest filling of the orbitals (18 atoms, 6 k-points, spin-polarised, light settings): 12 min on 4 vCPUs (Intel Xeon).", "Together these used 20 vCPU-hours."]}}